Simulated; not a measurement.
{"step": "Ti(cyclo[CCHCHCHCH])(Cp)* → Ti(Cp)* + cyclo[CCHCHCHCH]*", "abbreviations": {"Cp": "cyclopentadienyl, C5H5"}, "face": "Ti₅Si₃(0001)", "about": "Part of a network of reactions for the thermal atomic layer deposition of Ti5Si3 on itself. The slab was cut from the crystal at rev-vdW-DF2's lattice (a = 7.444, c = 5.105 Å), and is 7.7 Å thick, with its lowest 53% of atoms held and Si and Ti outermost. In rev-vdW-DF2 it had the lowest surface energy of 13 endings of 3 low-index faces that aren't polar, each in its smallest cell, at chemical potentials midway between those of the film's equilibria with its two neighbouring solids. It's a magnet in rev-vdW-DF2, with up to 0.3 μB on an atom, and the learned potentials that proposed its structures take no spin. In rev-vdW-DF2's tests of this slab with Cl, CO and an adatom, a finer k-mesh than the energies' moved an energy of adsorption by up to 0.005 eV (0.2%), and more held layers by 0.08 eV (3.8%), where the percentages are of those energies' mean size. The moments lie in the slab's held underside, and the calculated crystal has none. They vary by a few μB a cell with the method and the k-mesh, at little cost in energy. r²SCAN+rVV10 would make the clean slab a stronger magnet, and 10 meV an atom lower than without spin, but that state isn't used.", "method": "Plane-wave PAW DFT in our DFT code. rev-vdW-DF2 made the structures and vibrations, from starts that learned potentials proposed, and r²SCAN+rVV10, optB88-vdW and RPBE are single points on those structures. optB88-vdW is close kin to rev-vdW-DF2, so their agreement shows little, and RPBE has no dispersion, so it binds large fragments too weakly. A star marks what is adsorbed. Each fragment is alone in its cell on a clean face, where a film that grows is crowded and rough. Energies are electronic, with no zero-point energy unless they say so. The slab is Ti54Si36, with its lowest 48 atoms held, in a cell of 1.44 nm² by 25 Å, with a dipole correction. Its k-mesh is 2×2 shifted for structures and 2×2 shifted for energies, which are extrapolated from a Gaussian smearing of 0.2 eV. Each energy had a search for lower electronic states. rev-vdW-DF2's also tested for a magnet, and the other methods have spin only where it found one. Wavenumbers are with the slab held still, so by the reduced mass the stretch of a bond to one of its atoms is too low, by up to about half where that atom is much the lighter. Reactants and products are each at their lowest found, and apart, from runs that aren't among those timed here. Atoms count as bonded within 1.22 times the sum of their covalent radii plus 0.1 Å, and hollows of different stacking aren't told apart.", "search": "The learned potential PET-MAD began 32 scans, and refined the lowest, which it also tried at 24 other places. Another learned potential climbed from 32 copies of the lowest tops. DFT tried 2 of the lowest paths, and a lower one may exist. Moves between sites and conformers are taken to be faster than the step. One calculator jumped between all these structures, which is the likely cause of any warning on its trajectory's energy.", "known_errors": ["Against 15 barriers of small molecules on Ru, Rh, Ir and NiAl, derived from measurements (three are those of functionals that match molecular beams, one of them RPBE), the mean absolute error was 0.41 eV (46% of the mean size) in rev-vdW-DF2, 0.50 (55%) in r²SCAN+rVV10, 0.35 (39%) in optB88-vdW and 0.16 (18%) in RPBE. On average rev-vdW-DF2 put the 7 from the gas 0.56 eV (77%) too low, the 5 splittings on the surface 0.29 eV (31%) too low and the 3 recombinations 0.28 eV (22%) too high. In rev-vdW-DF2, 29 differences between them of over 0.2 eV (0.87 on average) were 58% off, and 86% had the right sign. So rev-vdW-DF2 missed our pass mark (0.2 eV and 25%, with differences under 50% off and 85% right in sign). RPBE met it. Trends between faces are barely tested. No measured case had a halogen, a precursor or a large ligand, or was on Mo or a silicide.", "In all 26 whole reactions that were checked against tabulated enthalpies (of metal halides, carbonyls and RuO₄), all four methods put the way from the gaseous precursor to the film too far uphill, by a mean 1.6 to 1.9 eV a molecule (47% to 57% of the mean size). Their spread doesn't show this error, and how it's shared among the steps is unknown.", "A random 162 steps were searched again on PET-MAD alone, about three times as hard and from another seed. In rev-vdW-DF2 its top was over 0.1 eV lower (about 14% of a typical barrier) in 24, and that much higher in 11. Only 10 of the lower ones were converged saddles that lead to the products, and those were at most 0.5 eV lower.", "As a test of the program alone, VASP made r²SCAN+rVV10 single points on the same structures for 1099 steps of smaller fragments without spin. Its barriers differed from our DFT code's by a mean 0.004 eV (0.6% of their mean size), and by at most 0.03."], "outcome": "On the lowest proposed path DFT couldn't converge this step's saddle, so the barrier is only an estimate, which may be too high or too low. The top is no stationary point: DFT relaxed it with its reacting coordinates held where PET-MAD's path was highest, and with springs on any other bond within the adsorbate that was about to part. ", "reaction_energy_eV": {"rev-vdW-DF2": 0.05, "r²SCAN+rVV10": 0.02, "optB88-vdW": 0.05, "RPBE": -0.12, "range": "0.17 eV, of values near zero (0.03 eV without RPBE)", "signs": "differ, but only by RPBE's"}, "in_rev-vdW-DF2": {"apart": {"Ti(cyclo[CCHCHCHCH])(Cp)*": "Ti to 3 Si and 4 Ti; C to 1 Si and 2 Ti; C to 1 Ti (×3); C to 2 Ti", "Ti(Cp)*": "Ti to 3 Si and 4 Ti", "cyclo[CCHCHCHCH]*": "C to 3 Ti; C to 2 Ti (×2); C to 1 Ti (×2)"}, "at_the_top": {"bonds_to_the_slab_Å": {"Ti1–Si(s)": [2.65, 2.68, 2.89], "Ti1–Ti(s)": [2.68, 2.98, 3.31], "C2–Ti(s)": [2.22], "C8–Ti(s)": [2.24], "C10–Ti(s)": [2.33, 2.42, 2.55], "C12–Ti(s)": [2.19, 2.2], "C13–Ti(s)": [2.67], "C19–Ti(s)": [2.18]}, "own_bonds_Å": {"C2–C4": 1.41, "Ti1–C6": 2.38, "C4–C6": 1.4, "Ti1–C8": 2.54, "C6–C8": 1.47, "C2–C10": 1.49, "C8–C10": 1.54, "C12–C13": 1.44, "C13–C15": 1.4, "Ti1–C17": 2.34, "C15–C17": 1.42, "Ti1–C19": 2.52, "C12–C19": 1.48, "C17–C19": 1.43}, "bader_charge_e": -1.17, "bader_charges_e": {"Ti1": 1.26, "C2": -0.26, "C4": -0.01, "C6": -0.23, "C8": -0.36, "C10": -0.46, "C12": -0.64, "C13": -0.1, "C15": -0.04, "C17": -0.21, "C19": -0.35}, "work_function_eV": {"clean": 4.54, "with_it": 3.97}, "d_band_centre_of_the_bonded_atoms_when_clean_eV": 0.99, "moment_of_the_cell_μB": {"clean": 1.9, "with_it": 0.4}, "largest_move_of_a_slab_atom_Å": 0.38, "wavenumbers_cm-1": "26i 100 111 137 146 171 172 201 218 233 245 248 284 294 308 515 524 534 550 570 612 683 690 716 732 746 785 797 822 850 856 872 904 942 979 1000 1033 1039 1042 1062 1084 1093 1115 1202 1263 1272 1308 1363 1373 1388 1400 2603 2850 2979 3003 3005 3061 3071 3106 3107"}}, "doubts": ["Some of these results are doubtful; see the notes after them."], "notes_on_the_results": {"doubts": ["Ti(cyclo[CCHCHCHCH])(Cp)* has no spin in r²SCAN+rVV10, which would make the slab a stronger magnet. Its energy includes rev-vdW-DF2's change with spin less the clean slab's, of -0.04 eV.", "Ti(cyclo[CCHCHCHCH])(Cp)* had the program's warning on its electronic state: changed order, unconfirmed state.", "Ti(cyclo[CCHCHCHCH])(Cp)* has a ring that lies on the slab, and holds its Ti by only one carbon, so it's well on the way to splitting.", "Ti(Cp)* has no spin in r²SCAN+rVV10, which would make the slab a stronger magnet. Its energy includes rev-vdW-DF2's change with spin less the clean slab's, of -0.05 eV.", "cyclo[CCHCHCHCH]* has no spin in r²SCAN+rVV10, which would make the slab a stronger magnet. Its energy includes rev-vdW-DF2's change with spin less the clean slab's, of -0.02 eV.", "cyclo[CCHCHCHCH]* had the program's warning on its electronic state: unconfirmed state.", "The top has no spin in r²SCAN+rVV10, which would make the slab a stronger magnet. Its energy includes rev-vdW-DF2's change with spin less the clean slab's, of -0.05 eV.", "The top had the program's warning on its electronic state: changed order, unconfirmed state."]}, "run_times": ["a search for a fragment's poses with the learned potential PET-MAD (110 atoms): 1,314 s on 16 vCPUs (AMD EPYC).", "a search for a step's saddles with the learned potential PET-MAD (110 atoms): 1,177 s on 16 vCPUs (Intel Xeon).", "rev-vdW-DF2 search for a saddle and its ends in our DFT code, with the learned potential PET-MAD choosing the steps, 2 runs (110 atoms): 2,739 to 13,909 s each on 16 vCPUs (Intel Xeon).", "rev-vdW-DF2 relaxation of a slab in our DFT code (90 atoms): 550 s on 16 vCPUs (Intel Xeon).", "rev-vdW-DF2 single point on a slab in our DFT code, with a search for lower electronic states, 5 runs (90 to 110 atoms): 33 to 2,634 s each on 16 vCPUs (AMD EPYC, Intel Xeon).", "r²SCAN+rVV10 single point on a slab in our DFT code, with a search for lower electronic states, 2 runs (90 to 110 atoms): 229 to 279 s each on 16 vCPUs (Intel Xeon).", "optB88-vdW single point on a slab in our DFT code, with a search for lower electronic states, 2 runs (90 to 110 atoms): 671 to 1,746 s each on 16 vCPUs (AMD EPYC, Intel Xeon).", "RPBE single point on a slab in our DFT code, with a search for lower electronic states, 2 runs (90 to 110 atoms): 716 to 1,398 s each on 16 vCPUs (Intel Xeon).", "searches for saddles and their ends with a learned potential, and not DFT (110 atoms): 32 s on one shared H100.", "rev-vdW-DF2 force constants of an adsorbate by finite differences in our DFT code, 4 runs (110 atoms): 1,021 to 2,049 s each on 16 vCPUs (AMD EPYC, Intel Xeon)."]}